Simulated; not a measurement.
{"series": "The coherent twin boundary on (1 1 1) in diamond-cubic C, by normal strain", "what_changes": "the normal strain", "about": "These values are gathered from the members' own records, and the series may have further members that aren't given here. A pair of members is compared in the methods that have both. The methods disagree on it if two put it in opposite orders, each by more than any stated margin, and it's otherwise too close to tell if one is within that margin. Signs are counted likewise. A percentage is null where the mean size is within the margin. Agreement between methods doesn't show that they're right.", "quantities": [{"quantity": "the fault's energy, in mJ/m²", "methods_and_checks": [{"for": ["−3% of normal strain", "+3% of normal strain"], "about": "r²SCAN relaxed a member in the DFT code, with plane waves and PAW, and any other functional is a single point on that structure, scaled to its own volume but for HSE06 and TASK. The strain lies along the normal, with the plane's lattice held. Every functional's energy is at r²SCAN's constant normal stress, and counts the work done against that, which is most of the strain's effect, so their agreement on it says little. Against measured intrinsic, I2 and single Shockley faults in 20 semiconductors, the median error was 10% (6 mJ/m²) in r²SCAN, 11% in HSE06, 18% in PBEsol and 29% in LDA. r²SCAN missed by a factor of 1.7 to 4.6 in ZnO, where it was low, and in GaN, InN, BeO, ZnS and ZnSe, where it was high. Other stackings' energies weren't checked. The effect of strain or of carriers hasn't been checked against measurements."}, {"for": ["none"], "about": "r²SCAN relaxed a member in the DFT code, with plane waves and PAW, and any other functional is a single point on that structure, scaled to its own volume but for HSE06 and TASK. Against measured intrinsic, I2 and single Shockley faults in 20 semiconductors, the median error was 10% (6 mJ/m²) in r²SCAN, 11% in HSE06, 18% in PBEsol and 29% in LDA. r²SCAN missed by a factor of 1.7 to 4.6 in ZnO, where it was low, and in GaN, InN, BeO, ZnS and ZnSe, where it was high. Other stackings' energies weren't checked."}], "members": [{"member": "−3% of normal strain", "r2SCAN": 248.0, "HSE06": 257.0, "PBEsol": 222.0, "LDA": 233.0}, {"member": "none", "r2SCAN": 122.0, "HSE06": 134.0, "PBEsol": 98.2, "LDA": 108.0}, {"member": "+3% of normal strain", "r2SCAN": 34.1, "HSE06": 47.6, "PBEsol": 12.3, "LDA": 19.5}], "agreement": {"margin": 2.0, "all methods": {"on_each_member's_sign": {"agree": 3, "disagree": 0}, "on_each_pair's_order": {"agree": 3, "disagree": 0}}, "HSE06 against r2SCAN": {"on_each_member's_sign": {"agree": 3, "disagree": 0}, "on_each_pair's_order": {"agree": 3, "disagree": 0}, "mean_difference": 11.5, "mean_absolute_difference_as_percent_of_the_mean_size": 8.5, "mean_absolute_difference_in_changes_between_members_as_percent_of_their_mean_size": 2.1}, "PBEsol against r2SCAN": {"on_each_member's_sign": {"agree": 3, "disagree": 0}, "on_each_pair's_order": {"agree": 3, "disagree": 0}, "mean_difference": -23.9, "mean_absolute_difference_as_percent_of_the_mean_size": 17.7, "mean_absolute_difference_in_changes_between_members_as_percent_of_their_mean_size": 2.0}, "LDA against r2SCAN": {"on_each_member's_sign": {"agree": 3, "disagree": 0}, "on_each_pair's_order": {"agree": 3, "disagree": 0}, "mean_difference": -14.5, "mean_absolute_difference_as_percent_of_the_mean_size": 10.8, "mean_absolute_difference_in_changes_between_members_as_percent_of_their_mean_size": 0.5}}}, {"quantity": "the narrowing of the gap in the repeated cell, in eV", "methods_and_checks": [{"for": ["−3% of normal strain", "+3% of normal strain"], "about": "Repeating the fault confines an edge that it doesn't bind, which lessens a narrowing or makes it negative. A lone fault has no such part. r²SCAN relaxed a member in the DFT code, with plane waves and PAW, and any other functional is a single point on that structure, scaled to its own volume but for HSE06 and TASK. Against 12 measured falls of an exciton's energy at stacking faults, HSE06's narrowing had a median error of 23% (0.03 eV). It was within 15% for six of seven faults in 4H-SiC and 78% too large for the (4,1) fault, and 31 to 52% too small in GaN, ZnO and GaAs. Other boundaries' levels weren't checked. Cells half as long again moved five narrowings by 0.02 eV (14%) on average, and more than doubled 3C-SiC's, which is polar. The effect of strain or of carriers hasn't been checked against measurements."}, {"for": ["none"], "about": "Repeating the fault confines an edge that it doesn't bind, which lessens a narrowing or makes it negative. A lone fault has no such part. r²SCAN relaxed a member in the DFT code, with plane waves and PAW, and any other functional is a single point on that structure, scaled to its own volume but for HSE06 and TASK. Against 12 measured falls of an exciton's energy at stacking faults, HSE06's narrowing had a median error of 23% (0.03 eV). It was within 15% for six of seven faults in 4H-SiC and 78% too large for the (4,1) fault, and 31 to 52% too small in GaN, ZnO and GaAs. Other boundaries' levels weren't checked. Cells half as long again moved five narrowings by 0.02 eV (14%) on average, and more than doubled 3C-SiC's, which is polar."}], "members": [{"member": "−3% of normal strain", "HSE06": -0.04, "r2SCAN": -0.047, "TASK": -0.055}, {"member": "none", "HSE06": -0.032, "r2SCAN": -0.031, "TASK": -0.034}, {"member": "+3% of normal strain", "HSE06": -0.061, "r2SCAN": -0.039, "TASK": -0.04}], "agreement": {"margin": 0.01, "all methods": {"on_each_member's_sign": {"agree": 3, "disagree": 0}, "on_each_pair's_order": {"agree": 0, "disagree": 1, "too_close_to_tell": 2}}, "r2SCAN against HSE06": {"on_each_member's_sign": {"agree": 3, "disagree": 0}, "on_each_pair's_order": {"agree": 0, "disagree": 0, "too_close_to_tell": 3}, "mean_difference": 0.00533, "mean_absolute_difference_as_percent_of_the_mean_size": 22.6, "mean_absolute_difference_in_changes_between_members_as_percent_of_their_mean_size": 100.0}, "TASK against HSE06": {"on_each_member's_sign": {"agree": 3, "disagree": 0}, "on_each_pair's_order": {"agree": 0, "disagree": 1, "too_close_to_tell": 2}, "mean_difference": 0.00133, "mean_absolute_difference_as_percent_of_the_mean_size": 28.6, "mean_absolute_difference_in_changes_between_members_as_percent_of_their_mean_size": 124.1}}}]}